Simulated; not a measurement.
{"formula": "Gd3MgPdCd2Ga2", "space_group": "Amm2", "property": "Bader charges", "method": {"name": "r²SCAN, with Bader's analysis of the density", "program": "our DFT code", "known_error": "In our tests on over 100 crystals, our DFT code's and VASP's mean charges of an element differed by 0.01 e in the median, and by about 0.3 e at most, in perchlorates, where our DFT code's match a calculation with all the electrons."}, "notes": ["A Bader charge is not an oxidation state: in a salt it's usually smaller, and in an alloy it also counts how the atoms share the space.", "Our own script averages the atoms' charges, and gives any maximum of the density on a bond between two like atoms of a non-metal or metalloid to those atoms.", "Electrons between the atoms, as in an electride, count as an atom's unless the density has a maximum there.", "The remaining notes are on the crystal's structure and ground state.", "r²SCAN can choose the wrong magnetic order in a metal."], "caution": "The crystal's structure or ground state is in some doubt; see the notes after the results.", "values": {"mean_charges_e": {"Gd": 1.42, "Mg": 1.42, "Pd": -1.63, "Cd": -0.42, "Ga": -1.6}, "mean_basin_volumes_Å3": {"Gd": 19.9, "Mg": 7.5, "Pd": 28.2, "Cd": 23.9, "Ga": 29.4}}, "structure": {"cell": {"a": 4.382, "b": 12.706, "c": 7.257}, "sites": [["Gd", "2a", 0, 0, 0], ["Gd", "4d", 0, 0.2081, 0.3877], ["Mg", "2b", 0.5, 0, 0.3613], ["Pd", "2a", 0, 0, 0.5888], ["Cd", "4e", 0.5, 0.124, 0.7141], ["Ga", "4e", 0.5, 0.1633, 0.0961]], "relaxed_in": "r²SCAN", "starting_structure": "a calculated one from the Open Quantum Materials Database"}, "ground_state": {"method": "r²SCAN", "program": "our DFT code", "energy_above_hull_meV_per_atom": 0, "magnetic_order": "ferromagnetic", "kind_of_order_is_decided_in_this_method": false}, "notes_on_the_results": {"notes": ["The remaining notes are on the crystal's structure and ground state.", "The magnetic order is undecided, since the lowest states are too close to rank with confidence."]}, "run_times": {"this_property": ["Our DFT code, r²SCAN single point with Bader charges (9 atoms, 480 k-points, spin-polarised): 2.0 min on 16 vCPUs (Intel Xeon)."]}}